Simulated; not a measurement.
{"formula": "PbAs2O6", "space_group": "P-31m", "property": "Bader charges", "method": {"name": "r²SCAN, with Bader's analysis of the density", "program": "our DFT code", "known_error": "In our tests on over 100 crystals, our DFT code's and VASP's mean charges of an element differed by 0.01 e in the median, and by about 0.3 e at most, in perchlorates, where our DFT code's match a calculation with all the electrons."}, "notes": ["A Bader charge is not an oxidation state: in a salt it's usually smaller, and in an alloy it also counts how the atoms share the space.", "Our own script averages the atoms' charges, and gives any maximum of the density on a bond between two like atoms of a non-metal or metalloid to those atoms.", "The values leave out spin–orbit coupling.", "The remaining notes are on the crystal's structure and ground state.", "The gap in r²SCAN is typically 20 to 30% too narrow, by our tests.", "With spin–orbit coupling a gap in r²SCAN is usually too narrow, so it needn't be nearer the real one than the gap without."], "values": {"mean_charges_e": {"Pb": 1.57, "As": 2.86, "O": -1.22}, "mean_basin_volumes_Å3": {"Pb": 22.0, "As": 6.0, "O": 13.4}}, "structure": {"cell": {"a": 4.889, "c": 5.528}, "sites": [["Pb", "1a", 0, 0, 0], ["As", "2d", "1/3", "2/3", 0.5], ["O", "6k", 0.3841, 0, 0.3127]], "relaxed_in": "r²SCAN", "starting_structure": "a calculated one from the Materials Project"}, "ground_state": {"method": "r²SCAN", "program": "our DFT code", "energy_above_hull_meV_per_atom": 0, "magnetic_order": "none"}, "run_times": {"this_property": ["Our DFT code, r²SCAN single point with Bader charges (9 atoms, 448 k-points): 8 s on 4 vCPUs (AMD EPYC)."]}}